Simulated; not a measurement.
{"formula": "MnAu6Zn", "space_group": "C2/m", "property": "magnetic moments under pressure", "method": {"name": "r²SCAN, from cells of slightly less and more volume with the shape and atoms relaxed, at 0 K", "program": "dft", "known_error": "In our tests of r²SCAN on three strongly magnetic metals, the net moment's fall with pressure was within 12% of the measured one in two of them, but three times too small in YFe₂, and in 29 crystals whose d ln m/d ln V was 1 or more, another meta-GGA found no magnetic order in half, and typically differed by a factor of two in the rest."}, "notes": ["The values leave out spin–orbit coupling.", "The remaining notes are on the crystal's structure and ground state.", "r²SCAN can give a metal moments that are too large, or that the real one lacks, and can choose the wrong order."], "values": {"log_moment_slope_with_log_volume": null, "hydrostatic_bulk_modulus_GPa": null}, "structure": {"cell": {"a": 9.179, "b": 4.077, "c": 7.973, "beta": 115.54}, "sites": [["Mn", "2a", 0, 0, 0], ["Au", "4i", 0.2534, 0, 0.876], ["Au", "4i", 0.2403, 0, 0.3717], ["Au", "4i", 0.5039, 0, 0.7438], ["Zn", "2c", 0, 0, 0.5]], "relaxed_in": "r²SCAN", "starting_structure": "a calculated one from the Alexandria database"}, "ground_state": {"method": "r²SCAN", "program": "dft", "energy_above_hull_meV_per_atom": 19, "magnetic_order": "antiferromagnetic"}, "notes_on_the_results": {"notes": ["Under pressure the cell has a strain that costs next to nothing, so no slope is given."]}, "run_times": {"this_property": ["r²SCAN relaxation in a fixed cell, 5 runs (16 atoms, 400 k-points, spin-polarised): from 89 s (3 steps) to 2.9 min (4 steps) on 16 vCPUs (Intel Xeon), summing to 9.5 min."]}}